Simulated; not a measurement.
{"formula": "CuAu2Br6", "space_group": "P2_1/c", "property": "plasma frequency and Fermi velocity", "method": {"name": "r²SCAN+rVV10", "program": "The DFT code and BoltzTraP2 26.3.1", "known_error": "In our tests on 28 metals, its plasma frequencies missed the measured ones by 13% in the median and were mostly too high, most of all in the magnets Fe and FeSn, at 1.7 and 2.6 times the measured."}, "notes": ["These are the figures of the magnetic order that is given, and can change much with that order.", "The remaining notes are on the crystal's structure and ground state.", "r²SCAN binds monovalent Cu in halides too weakly against divalent Cu and the metal, by 0.3 to 0.5 eV for each Cu atom in our tests against measurement. So it makes the real CuCl, CuBr and CuI unstable, and halides with less Cu too stable.", "Without a U, r²SCAN+rVV10 can turn an insulating oxide or halide with moments into a metal.", "r²SCAN+rVV10 can give a metal moments that are too large, or that the real one lacks, and can choose the wrong order."], "caution": "Some of these results are doubtful; see the notes after them.", "values": {"plasma_frequency_eV": null, "rms_fermi_velocity_1e5_m_per_s": null, "resistivity_times_mean_free_path_1e-16_ohm_m2": null}, "structure": {"cell": {"a": 6.436, "b": 6.811, "c": 12.044, "beta": 113.55}, "sites": [["Cu", "2a", 0, 0, 0], ["Au", "4e", 0.3284, 0.1375, 0.8308], ["Br", "4e", 0.1028, 0.1926, 0.4351], ["Br", "4e", 0.2164, 0.677, 0.4091], ["Br", "4e", 0.4235, 0.0365, 0.2619]], "relaxed_in": "r²SCAN+rVV10", "starting_structure": "a calculated one from the Alexandria database"}, "ground_state": {"method": "r²SCAN+rVV10", "program": "dft", "energy_above_hull_meV_per_atom": 23, "magnetic_order": "antiferromagnetic", "kind_of_order_is_decided_in_this_method": false}, "notes_on_the_results": {"notes": ["The sums over the Fermi surface are at 300 K, without spin–orbit coupling. The plasma frequency is Drude's, unscreened. All electrons are taken to have one mean free path λ, which isn't calculated. Correlations that make electrons heavier are left out. The figures below failed a check, so they are only a guide, and aren't given as values.", "The plasma frequency is 0.85 eV at 13° from [10−1], 0.82 along b and 0.08 at 24° from [101], with a root mean square of 0.68. The root-mean-square velocity is 3.01 × 10⁵ m/s. On their own k-mesh, these sums have 0.053 states per eV and atom at the Fermi level.", "The resistivity times λ is 235 × 10⁻¹⁶ Ω m² along b, 236 at 13° from [10−1] and 21000 at 24° from [101], with a harmonic mean of 351. A product of over 999 isn't given as a value, since it is only rough, and the k-mesh's noise can make it far too low.", "These figures aren't quite converged: between the two densest k-meshes that were used, the lowest, the middle and the highest plasma frequency differ by 0.02, 0.04 and 0.06 eV, and their root mean square by 6%.", "A plasma frequency under 0.2 eV may be mostly the k-mesh's noise.", "These figures fail our check of the slopes at some points, where the interpolated ones are about 7% too shallow.", "The remaining notes are on the crystal's structure and ground state.", "The magnetic order is undecided, since the lowest states are too close to rank with confidence."]}, "run_times": {"this_property": ["r²SCAN+rVV10 single point with band energies, 63 runs (18 atoms, 192 k-points, spin-polarised): from 50 s (bands at 384 k-points) to 4.9 min (bands at 320 k-points) on 16 vCPUs, summing to 2.6 h.", "BoltzTraP2, band interpolation and Boltzmann transport, 4 runs (18 atoms, 10 bands): from 2 s (86 irreducible k-points) to 9 s (1,604 irreducible k-points) on 4 vCPUs (AMD EPYC), summing to 16 s.", "BoltzTraP2, band interpolation and Boltzmann transport, 2 runs (18 atoms, 10 bands): 46 s (4,863 irreducible k-points) and 6.5 min (13,795 irreducible k-points) on 32 vCPUs.", "Together these used 46 vCPU-hours."]}}